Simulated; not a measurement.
{"material": "amorphous Ta₅₀Bi₂₆Nb₂₄ oxide", "nominal_atomic_percent": {"Bi": 8.02, "Nb": 7.41, "O": 69.14, "Ta": 15.43}, "how_its_cells_were_made": "The learned potential PET-MAD-S 1.6 cooled 6 melts of about 99 atoms (starting temperature 4200 to 4400 K) at 93 to 98 K/ps, with its pressure corrected to DFT's, to 45% of their starting temperature, and then to 300 K in a few ps. VASP, in r²SCAN+rVV10 without spin, then relaxed each glass's atoms and volume at 0 K. Springs kept the hot anions from pairing. So fast a quench leaves more disorder than a real glass has, and the composition may really crystallise or unmix.", "cell": "Number 6 of 6. One cell's values scatter about the glass's.", "atoms_in_the_cell": {"Bi": 8, "Nb": 7, "O": 67, "Ta": 15}, "structure": {"method": "A learned potential's quench, last relaxed in r²SCAN+rVV10 by our DFT code.", "cubic_cell_side_angstrom": 11.292, "positions_angstrom": {"Bi": [[1.69, 0.62, 2.86], [0.37, 2.41, 11.21], [10.14, 6.5, 0.32], [6.71, 5.38, 0.36], [5.55, 11.09, 8.87], [9.98, 7.2, 7.43], [4.07, 2.73, 10.66], [1.62, 5.16, 9.22]], "Nb": [[0.11, 4.61, 2.94], [9.47, 10.54, 1.9], [3.12, 1.0, 6.71], [3.39, 8.56, 8.12], [10.9, 0.65, 8.23], [5.87, 8.49, 5.3], [2.36, 8.71, 4.5]], "O": [[2.69, 9.98, 2.88], [0.03, 4.35, 4.82], [7.0, 10.0, 6.17], [9.66, 9.2, 5.98], [6.21, 6.56, 9.94], [2.22, 9.56, 9.17], [3.83, 10.66, 7.28], [3.13, 6.88, 8.66], [6.11, 4.44, 6.41], [2.08, 4.68, 3.5], [4.15, 2.18, 7.61], [5.29, 6.74, 5.01], [7.87, 7.12, 7.54], [4.08, 0.88, 5.06], [1.23, 0.65, 7.36], [6.44, 11.28, 11.12], [8.58, 5.28, 10.58], [9.55, 0.61, 6.78], [9.64, 10.49, 3.93], [9.85, 7.75, 9.53], [7.95, 6.91, 1.32], [11.05, 4.61, 10.63], [2.1, 3.13, 9.83], [0.22, 2.95, 2.19], [5.31, 8.05, 7.16], [1.69, 4.65, 7.19], [9.1, 0.28, 9.65], [3.38, 6.98, 0.61], [3.69, 0.52, 9.73], [3.75, 4.43, 5.31], [6.34, 1.74, 6.44], [9.61, 6.97, 4.72], [3.22, 4.24, 0.72], [7.24, 5.44, 3.76], [0.88, 9.94, 4.61], [5.9, 3.05, 3.95], [1.93, 2.24, 5.5], [5.49, 0.38, 2.82], [11.24, 11.2, 2.0], [9.84, 9.55, 0.28], [7.93, 3.82, 8.28], [7.28, 8.2, 4.03], [2.18, 1.02, 0.78], [1.76, 9.32, 0.44], [7.58, 9.28, 9.28], [4.63, 5.27, 2.83], [0.67, 0.4, 10.01], [7.68, 0.69, 4.38], [4.01, 10.33, 0.5], [0.85, 7.48, 4.48], [10.66, 2.51, 8.67], [8.75, 0.78, 1.15], [2.62, 8.38, 6.34], [5.08, 3.98, 9.19], [7.59, 9.94, 2.0], [6.7, 1.79, 9.25], [4.95, 8.99, 9.35], [10.67, 9.98, 8.4], [9.76, 5.45, 2.41], [4.42, 9.32, 4.65], [0.98, 5.81, 1.64], [5.21, 8.7, 1.87], [9.22, 2.73, 10.72], [6.69, 2.9, 0.46], [9.91, 8.4, 2.62], [10.47, 5.26, 8.19], [2.94, 7.51, 3.04]], "Ta": [[2.3, 10.83, 10.67], [9.5, 4.04, 9.26], [3.31, 8.7, 1.44], [5.87, 10.44, 1.5], [5.9, 1.36, 4.58], [1.88, 4.06, 5.46], [8.61, 10.82, 5.58], [7.71, 1.62, 10.94], [6.13, 3.2, 7.8], [10.61, 8.65, 4.36], [6.52, 7.81, 8.67], [8.35, 6.79, 3.25], [5.43, 4.9, 4.59], [9.39, 9.69, 9.76], [2.98, 5.6, 1.93]]}}, "density": {"method": "The volume that VASP's r²SCAN+rVV10 gave after the learned potential's quench.", "known_error": "It was 4% from the measured density (root mean square) in 45 oxide glasses and dense films.", "g_per_cm3": 7.04}, "thermal_conductivity": {"method": "Calculated by the harmonic theory of Allen and Feldman, in r²SCAN+rVV10 without spin, by our plane-wave PAW DFT code. That relaxed the cell's atoms again at its volume, to 0.003 eV/Å, and found its force constants by perturbation theory, at 500 eV and Γ. They were interpolated to 4×4×4 wavevectors, with the long-ranged forces of the Born charges. A mode's diffusivity sums its couplings to the others by the heat flux, and we gave that sum's delta function a Gaussian's standard deviation of 1 meV, which is four spacings of the lower half of the modes. The modes have Bose–Einstein statistics, and the structure is frozen at every temperature. Anharmonicity, the long free paths of sound waves, any electrons' heat and a film's interfaces are left out.", "known_error": "It usually reads low, and it failed its check on films. For about 55 bulk oxide glasses at room temperature, it gave a median 0.8 of the measured value, and 0.65 to 1.1 for eight in ten. About a quarter of those were measured as diffusivities, which we multiplied by our own heat capacities. For 19 oxide and nitride films the median was 0.8 too, but that range was 0.5 to 1.6, and it predicted the changes between one laboratory's films no better than assuming none. In–Zn and In–Ga–Zn oxides read 0.45 to 0.75, and no oxide of Hf or Zr could be checked. Other temperatures are nearly unchecked, and the cold values can be much lower still, as Si₃N₄'s was at 100 K.", "at_300_k_w_per_m_k": 0.596, "along_x_y_and_z_at_300_k_w_per_m_k": [0.606, 0.571, 0.612], "by_temperature_w_per_m_k": {"100 K": 0.312, "150 K": 0.418, "200 K": 0.496, "250 K": 0.554, "300 K": 0.596, "400 K": 0.653, "500 K": 0.686, "600 K": 0.706}}, "dielectric_response": {"method": "Perturbation theory in r²SCAN+rVV10 by our DFT code, on a shifted 2×2×2 mesh, with the ions' part from the harmonic modes at Γ. One soft mode can dominate that part in a cell.", "known_error": "These weren't themselves checked against measurements. In 356 oxide cells both constants were a median 2% above those of a method in VASP, whose static constant erred by about 25% against measured oxides. That one was 1.6 to 1.8 times too high for five of nine films with much La or Zr, and only 0.4 to 0.6 of the four highest measured constants, those of Nb₂O₅, SrTa₂O₆, LaLuO₃ and a bismuth borate.", "electronic_dielectric_constant": 4.57, "static_dielectric_constant": 25.1, "mean_born_charges_e": {"Bi": 4.42, "Nb": 6.21, "O": -2.56, "Ta": 6.18}}, "run_times": ["r²SCAN+rVV10 relaxation, perturbation theory with a field and Allen–Feldman sums in our DFT code (97 atoms): 581 s on 16 vCPUs (AMD EPYC)."]}